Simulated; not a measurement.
{"formula": "LuBiO4", "space_group": "C2/c", "property": "Raman spectrum", "method": {"name": "harmonic modes at Γ, from force constants, Born charges and Raman tensors by perturbation theory in r²SCAN, with Placzek's formula for a powder's areas at 532 nm and 300 K, off resonance", "program": "The DFT code, with our own scripts for the modes, their symmetries and their areas", "known_error": "In our tests on 40 insulators, half of 110 measured Raman lines were met within 1.4%, and nine in ten within 7%; the line of largest area was the one that is measured strongest in 8 of 10 crystals (whose spectra we took from memory), and no efficiency was set against a measured one."}, "notes": ["Strongest means of largest area. Widths aren't calculated, and a narrow line may stand taller.", "Only a few kinds of bond are examined in naming a mode's motion, so it may also stretch others.", "The vibrations are calculated without spin–orbit coupling, which can shift them with such heavy atoms."], "caution": "Some of these results are doubtful; see the notes after them.", "values": {"lines_allowed_by_symmetry": 18, "strongest_line_cm-1": 636, "strongest_line_percent_of_area": 50, "strongest_line_efficiency_1e-9_per_cm_per_sr": 8300, "total_efficiency_1e-9_per_cm_per_sr": 17000, "lines": [{"frequency_cm-1": 84, "symmetry": "Ag", "area_percent_of_strongest": 13, "kinetic_energy_and_motion": "Bi 51%, Lu 39%"}, {"frequency_cm-1": 98, "symmetry": "Bg", "area_percent_of_strongest": "<1", "kinetic_energy_and_motion": "Bi 59%, Lu 38%"}, {"frequency_cm-1": 113, "symmetry": "Bg", "area_percent_of_strongest": "<1", "kinetic_energy_and_motion": "Lu 72%, Bi 27%"}, {"frequency_cm-1": 148, "symmetry": "Bg", "area_percent_of_strongest": 3, "kinetic_energy_and_motion": "Lu 67%, Bi 29%"}, {"frequency_cm-1": 170, "symmetry": "Ag", "area_percent_of_strongest": 1, "kinetic_energy_and_motion": "Lu 59%, Bi 32%"}, {"frequency_cm-1": 182, "symmetry": "Bg", "area_percent_of_strongest": "<1", "kinetic_energy_and_motion": "Bi 74%, Lu 21%"}, {"frequency_cm-1": 200, "symmetry": "Ag", "area_percent_of_strongest": 9, "kinetic_energy_and_motion": "O 96%"}, {"frequency_cm-1": 298, "symmetry": "Ag", "area_percent_of_strongest": 3, "kinetic_energy_and_motion": "O 90%"}, {"frequency_cm-1": 300, "symmetry": "Bg", "area_percent_of_strongest": 4, "kinetic_energy_and_motion": "O 95%"}, {"frequency_cm-1": 300, "symmetry": "Ag", "area_percent_of_strongest": 8, "kinetic_energy_and_motion": "O 100%"}, {"frequency_cm-1": 358, "symmetry": "Bg", "area_percent_of_strongest": 5, "kinetic_energy_and_motion": "O 99%"}, {"frequency_cm-1": 388, "symmetry": "Bg", "area_percent_of_strongest": "<1", "kinetic_energy_and_motion": "O 98%; stretches Bi–O"}, {"frequency_cm-1": 448, "symmetry": "Bg", "area_percent_of_strongest": 3, "kinetic_energy_and_motion": "O 100%"}, {"frequency_cm-1": 466, "symmetry": "Ag", "area_percent_of_strongest": 7, "kinetic_energy_and_motion": "O 98%"}, {"frequency_cm-1": 562, "symmetry": "Ag", "area_percent_of_strongest": 39, "kinetic_energy_and_motion": "O 98%; stretches Bi–O"}, {"frequency_cm-1": 616, "symmetry": "Bg", "area_percent_of_strongest": "<1", "kinetic_energy_and_motion": "O 98%; stretches Bi–O"}, {"frequency_cm-1": 636, "symmetry": "Ag", "area_percent_of_strongest": 100, "kinetic_energy_and_motion": "O 98%; stretches Bi–O"}, {"frequency_cm-1": 642, "symmetry": "Bg", "area_percent_of_strongest": 3, "kinetic_energy_and_motion": "O 97%; stretches Bi–O"}], "optical_modes_by_where_symmetry_allows_them": {"Raman": "8Ag + 10Bg", "infrared": "7Au + 8Bu"}, "mean_electronic_permittivity": 5.92}, "structure": {"cell": {"a": 7.169, "b": 10.979, "c": 5.201, "beta": 131.8}, "sites": [["Lu", "4e", 0, 0.134, 0.25], ["Bi", "4e", 0, 0.6065, 0.25], ["O", "8f", 0.1824, 0.2807, 0.672], ["O", "8f", 0.248, 0.0279, 0.761]], "relaxed_in": "r²SCAN", "starting_structure": "a calculated one from the Open Quantum Materials Database"}, "ground_state": {"method": "r²SCAN", "program": "dft", "energy_above_hull_meV_per_atom": 0, "magnetic_order": "none"}, "notes_on_the_results": {"notes": ["In the vibration at 636 cm⁻¹, with the largest move of an atom taken as 0.1 Å, the first-order changes of length include +0.01 to +0.10 Å for Bi–O (2.03 to 2.36 Å long, and changing most at 2.03) and −0.07 to 0.00 Å for Lu–O (2.23 to 2.49 Å long, and changing most at 2.30).", "For the three strongest lines, the sites with at least 15% of the kinetic energy are: O1 (93%) in the Ag line at 636 cm⁻¹; O2 (97%) in the Ag line at 562 cm⁻¹; Bi (51%) and Lu (39%) in the Ag line at 84 cm⁻¹. An element's sites are numbered in the structure's order.", "With a least direct gap of only 1.06 eV in r²SCAN, the Raman strengths are rough, and in our test a gap of 1.2 eV gave ZnO the wrong strongest line. They grow fast as a gap narrows, so any error in the gap shows in them, and a laser of 2.33 eV that is near the real gap, or above it, gives other strengths, by resonance.", "A separate calculation of its harmonic spectrum, by frozen waves, found no imaginary mode at its own wavevectors.", "The remaining notes are on the crystal's structure and ground state.", "At its size, the gap in r²SCAN is typically 20 to 40% too narrow, by our tests, and can be under half the real one."]}, "run_times": {"this_property": ["r²SCAN DFPT Γ-point phonons, permittivity and Born charges with their ground state (12 atoms, 144 k-points, further k-points of its own for the field's response): 2.1 min on 16 vCPUs (AMD EPYC).", "r²SCAN DFPT Raman tensors and χ⁽²⁾ with their ground state (12 atoms, 80 k-points, 490-point k-mesh for the density and further k-points of its own for the field's response): 8.2 min on 16 vCPUs (Intel Xeon).", "Together these used 2.8 vCPU-hours."]}}